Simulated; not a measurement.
{"formula": "ZrTi5Ru4", "space_group": "P4/mmm", "property": "orbital make-up of the electronic states", "method": {"name": "r²SCAN, with Löwdin's projections of the states", "program": "our DFT code", "known_error": "In our tests on 61 crystals, our DFT code and VASP agreed within 0.05 eV on a centre and 1 point on a share nine times in ten, but another choice of orbitals often changes a share by 10 to 60% of itself, and typically moves a centre by 0.1 eV, or by 0.3 for an early metal's d and 0.7 for a metal's p."}, "notes": ["Our DFT code projects the states on free atoms' orbitals, made orthogonal by Löwdin's method, and our own script averages over energy, so counts and shares are approximate.", "A shell's centre is the mean energy of the middle 80% of its filled states, over all its element's atoms, and its marks are the means around their 10% and 90% points. Its count includes its share of the bonds, so a formally empty shell has one too.", "Energies are from the Fermi level, and states are counted down to −12 eV, or −17 for Zr 4d and Ti 3d. A shell may have gaps between its marks, so its centre is a mean and needn't be a level. Weight in a distant band can pull a mark far out, and the centre too.", "Densities of states are of both spins, and are converged to about 5%, except beside narrow peaks and in dips. Those at the Fermi level are averaged over about 0.1 eV, so beside a steep edge they take in its tail.", "The rest of the states lies in shells that aren't named, such as most elements' outer s, or in no orbital, as between the atoms. Most metals' empty p shells aren't projected on, so their neighbours' counts and shares take in part of that weight."], "values": {"filled_shells": {"Zr 4d": {"electrons_per_atom": 3.4, "centre_eV": -1.31, "lower_mark_eV": -3.0, "upper_mark_eV": -0.3}, "Ti 3d": {"electrons_per_atom": 2.8, "centre_eV": -2.32, "lower_mark_eV": -4.3, "upper_mark_eV": -0.5}, "Ru 4d": {"electrons_per_atom": 7.4, "centre_eV": -2.95, "lower_mark_eV": -4.4, "upper_mark_eV": -1.5}}, "states_at_the_fermi_level_per_eV_per_atom": 0.41, "mean_states_per_eV_per_atom_in_ranges_from_the_fermi_level": {"−1.5 to 0 eV": 0.74, "−0.3 to 0 eV": 0.56, "0 to 0.3 eV": 0.41, "0 to 1.5 eV": 1.16}, "shares_at_the_fermi_level_percent": {"Ti 3d": 52, "Zr 4d": 18, "Ru 4d": 12, "the rest": 19}, "states_at_the_fermi_level_per_eV_per_atom_of_its_element": {"Zr 4d": 0.74, "Ti 3d": 0.43, "Ru 4d": 0.12}}, "structure": {"cell": {"a": 3.078, "c": 16.305}, "sites": [["Zr", "1a", 0, 0, 0], ["Ti", "1d", 0.5, 0.5, 0.5], ["Ti", "2h", 0.5, 0.5, 0.1261], ["Ti", "2h", 0.5, 0.5, 0.3123], ["Ru", "2g", 0, 0, 0.2178], ["Ru", "2g", 0, 0, 0.4061]], "relaxed_in": "r²SCAN", "starting_structure": "a calculated one from the Alexandria database"}, "ground_state": {"method": "r²SCAN", "program": "our DFT code", "energy_above_hull_meV_per_atom": 26, "magnetic_order": "none"}, "notes_on_the_results": {"notes": ["Within 1.5 eV of the Fermi level the density of states, per eV and atom and averaged over about 0.1 eV, is highest (2.24) at +1.15 eV. Within 1.5 eV of the Fermi level it is lowest (0.37) at +0.10 eV."]}, "run_times": {"this_property": ["Our DFT code, r²SCAN single point with density of states (10 atoms, 432 k-points, 1,764-point k-mesh for the density of states): 17 s on 16 vCPUs (AMD EPYC)."]}}